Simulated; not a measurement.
{"formula": "In6Sn5", "space_group": "C2/m", "property": "Mössbauer parameters", "of": {"nucleus": "119Sn"}, "method": {"name": "r²SCAN", "program": "dft", "known_error": "In our tests its isomer shifts missed 27 measured ones by 0.12 mm/s on average, and its splittings were typically a quarter off, and too large for tin(II)."}, "notes": ["The parameters are for atoms at rest. Velocities are for the γ ray of 23.87 keV. The splitting has the sign of eQVzz, for the excited level's tabulated quadrupole moment Q of −132 mb (Stone, IAEA, INDC(NDS)-0833, 2021). A site's number counts its element's sites in the structure's order.", "The isomer shift is against CaSnO₃ or SnO₂, from the density at the nucleus by a straight line that is fitted to the measured shifts of 27 sites. How well it ranks similar crystals hasn't been tested.", "Spin–orbit coupling is left out, which can move the gradients at and beside In and Sn. In our tests it moved some heavy elements' by next to nothing, and Bi's in Bi₂Se₃ by over half.", "The remaining notes are on the crystal's structure and ground state.", "r²SCAN puts grey tin, the reference for Sn, about 0.1 eV per atom too far below white tin, the metal (against the real difference in Mehl et al., arXiv:2010.07168). So a metal's formation energy can be about 0.1 eV too high for each Sn atom, as our fit to measured intermetallics also finds, with a wide scatter. That changes its energy above the hull only where elemental Sn is a competing phase."], "caution": "The crystal's structure or ground state is in some doubt; see the notes after the results.", "values": {"sites": {"Sn1": {"isomer_shift_mm_per_s": 2.56, "quadrupole_splitting_mm_per_s": 0.67, "Vzz_1e21_V_per_m2": -7.79, "asymmetry": 0.52, "Vzz_axis": "at 18° to its shortest bond (to In)"}, "Sn2": {"isomer_shift_mm_per_s": 2.64, "quadrupole_splitting_mm_per_s": -0.48, "Vzz_1e21_V_per_m2": 5.47, "asymmetry": 0.54, "Vzz_axis": "along a (towards a neighbouring Sn)"}, "Sn3": {"isomer_shift_mm_per_s": 2.52, "quadrupole_splitting_mm_per_s": 0.58, "Vzz_1e21_V_per_m2": -6.39, "asymmetry": 0.79, "Vzz_axis": "at 44° to its shortest bond (to In)"}}, "mean_isomer_shift_mm_per_s": 2.58}, "structure": {"cell": {"a": 6.551, "b": 11.369, "c": 9.263, "beta": 118.35}, "sites": [["In", "4i", 0.4788, 0, 0.7768], ["In", "8j", 0.0225, 0.1383, 0.7061], ["Sn", "2a", 0, 0, 0], ["Sn", "4g", 0, 0.278, 0], ["Sn", "4h", 0, 0.3551, 0.5]], "relaxed_in": "r²SCAN", "starting_structure": "a calculated one from the Alexandria database"}, "ground_state": {"method": "r²SCAN", "program": "dft", "energy_above_hull_meV_per_atom": 73, "magnetic_order": "none"}, "notes_on_the_results": {"notes": ["At Sn1, a coarser mesh of k-points changes the quadrupole splitting by 0.04 mm/s.", "At Sn2, a coarser mesh of k-points changes the quadrupole splitting by 0.04 mm/s.", "At Sn3, a coarser mesh of k-points changes the quadrupole splitting by 0.04 mm/s.", "By Löwdin's projections, Sn1's valence shell holds 1.48 s and 2.43 p electrons, of which the p orbital along the axis of Vzz holds 0.88 electrons, and the two across it 0.77 each on average; Sn2's valence shell holds 1.53 s and 2.37 p electrons, of which the p orbital along the axis of Vzz holds 0.75 electrons, and the two across it 0.81 each on average; Sn3's valence shell holds 1.45 s and 2.48 p electrons, of which the p orbital along the axis of Vzz holds 0.88 electrons, and the two across it 0.80 each on average. These counts move charge from anions to cations, so they compare only between sites with like neighbours, and to about 0.03 electron. In our tests an imbalance of under 0.2 electron followed the gradient poorly. In a few test crystals an s electron was worth about +3.6 mm/s of shift, and a p electron −0.4.", "The remaining notes are on the crystal's structure and ground state.", "The crystal's relaxation moved far from the starting structure."]}, "run_times": {"this_property": ["r²SCAN single point with electric field gradients, 2 runs (11 atoms): 23 s (324 k-points) and 46 s (640 k-points) on 16 vCPUs (Intel Xeon).", "r²SCAN single point (11 atoms, 324 k-points): 38 s on 16 vCPUs (Intel Xeon).", "Together these used 29 vCPU-minutes."]}}